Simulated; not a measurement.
{"material": "amorphous SiO₂/largely crystalline HfO₂ with an oxide layer of 75% Al and 25% Sn", "family": "dipole layers between amorphous silica and largely crystalline hafnia", "design": {"dopant": "Sn", "codopant": "Al", "share": 75}, "added_cations_1e14_per_cm2": {"Al": 5.44, "Sn": 1.81}, "method": "Learned potentials made this structure. NEP89 quenched the two films, and PET-MAD relaxed them, and then, with every mass set to 25 u, melted the middle of the stack at 5000 K, held it at 3200 K for 4.5 ps, cooled it to 1400 K in 9 ps and then to 100 K, and relaxed it. r²SCAN at 500 eV (PAW, Γ point, dipole correction) then relaxed it for up to 12 steps, towards 0.12 eV/Å. Atoms tagged 0 stayed where the potentials put them, and those tagged 2 moved as one body. The undoped stacks' and crystalline oxides' values were calculated beforehand in the DFT code, with the same PAW files. A threshold shift is the vacuum step of a blank, which is the same stack with a layer of HfO₂, less this stack's.", "check_against_measurements": "This method missed its check: for six elements, differences between mean shifts were 0.32 V off, where 0.25 was allowed and predicting no change gives 0.44. That supports a large change's direction, and not its size. The other quantities are unchecked. Measured with Al alone, in other stacks: +40 mV for each 10¹⁴/cm² (Suarez-Segovia et al., IEEE Electron Device Letters), and +0.12 V for 0.56 nm of its oxide (Zheng et al., IEEE Transactions on Electron Devices, 2022). No measured shift was compared for Sn.", "limits": "There is no silicon channel, gate metal or fixed charge, and the layer was put at the interface by hand. The potentials have no explicit long-range electrostatics. PET-MAD's energies favour large dipoles more than r²SCAN's do, so it probably exaggerates differences between layers. The slab's free faces can set its gap. The melt's height is fixed by an assumed volume for each oxide, which the added thickness mostly repeats.", "note": "This is one small glass. Its step scatters from glass to glass by 0.6 to 1.2 V, depending on the layer, so only the mean of many is a prediction. A state's shares are as the DFT code divides it among the atoms, and another division would give other shares.", "zero_of_the_shifts": "The blank only adds HfO₂ to HfO₂, which should shift nothing, yet its vacuum step lies 0.26 ± 0.05 V from that of the stack with no layer, for an unknown cause. So the zero of these shifts is unsure by about that much, and those from the blank were mostly more negative than the measured ones. This layer's mean shift is negative from the blank and positive from the stack with no layer, so the calculation doesn't show which way it moves a threshold.", "threshold_shift_of_all_cells_V": {"mean": -0.05, "standard_error": 0.076, "cells": 117, "mean_from_the_stack_with_no_layer": 0.253}, "r2SCAN": {"vacuum_step_hafnia_less_silica_eV": -1.777, "slab_gap_eV": 3.993, "highest_filled_state_shares": {"Si": 0.01, "O": 0.95, "Hf": 0.01, "Al": 0.03, "Sn": 0.0}, "lowest_empty_state_shares": {"Si": 0.05, "O": 0.57, "Hf": 0.04, "Al": 0.03, "Sn": 0.31}, "threshold_shift_V": -0.075, "largest_force_left_eV_per_angstrom": 0.075, "dopants": {"Al": {"effective_coordination_number": 4.33, "oxygen_bond_angstrom": 1.804, "share_of_its_oxygens_on_Si": 0.32, "share_of_its_oxygens_on_Hf": 0.47}, "Sn": {"effective_coordination_number": 4.41, "oxygen_bond_angstrom": 1.976, "share_of_its_oxygens_on_Si": 0.56, "share_of_its_oxygens_on_Hf": 0.11}}, "Si_O_Si_bridges": 43, "oxygens_on_one_Si": 10, "O_O_bonds": 0}, "structure_from_the_learned_potentials": {"cell_angstrom": [10.5, 10.5, 29.0], "elements": "Si Si Si O O O O O Si O O O O O O O O O Si O Si O O O Si O O O O O Si O Si O O Si Si O Si Si Si O O O Si O O O Si O O Si O Si Si O O O O O O O O Si O O O Si Si O Si Si Hf O O Hf Hf O Hf O O O O O O Hf O Hf O Hf Hf O O Hf Hf O O O O Hf O O Hf O O O O Hf Hf Hf O Hf O O O O O Hf O O O O O Hf O Hf Hf O Hf O O O Hf O Hf O O O O O Hf O O O O O O Al Al Al Sn O O O Al O O O O Al O Sn O O Al", "tags": "101000110010010110110100101010110101100011110110011011010001100101011000122122212221121222221212122211121121112211112121112121221111222221211121111111111111111111111", "positions_angstrom": [[4.75, 8.045, 11.586], [5.356, 6.507, 6.05], [5.514, 1.631, 9.414], [4.18, 5.397, 5.889], [1.628, 4.806, 5.817], [1.114, 8.47, 7.984], [4.43, 2.343, 10.424], [5.68, 4.091, 12.396], [8.049, 5.33, 6.262], [6.78, 2.412, 8.715], [0.238, 1.717, 13.138], [6.089, 2.103, 6.198], [2.906, 4.525, 8.113], [2.893, 1.917, 12.548], [0.042, 10.028, 6.185], [0.12, 4.028, 11.915], [5.159, 6.647, 12.408], [6.75, 5.894, 5.457], [2.94, 5.583, 9.364], [7.862, 10.029, 12.174], [1.043, 8.726, 6.392], [5.337, 7.976, 10.06], [2.514, 9.02, 5.832], [9.442, 9.755, 8.518], [0.422, 2.036, 9.583], [4.476, 9.098, 7.736], [3.393, 10.387, 10.819], [7.927, 3.803, 6.77], [1.726, 10.091, 12.782], [8.487, 1.21, 6.967], [0.301, 4.653, 10.435], [1.789, 1.594, 10.252], [0.017, 8.71, 9.142], [3.109, 4.943, 12.713], [3.513, 2.834, 6.176], [1.735, 1.122, 13.385], [9.775, 2.622, 12.201], [0.571, 7.324, 5.731], [4.574, 1.642, 6.549], [4.758, 7.742, 8.57], [3.188, 1.498, 11.009], [9.714, 1.895, 10.695], [6.174, 0.48, 10.348], [5.408, 9.302, 12.328], [0.358, 5.767, 6.17], [0.635, 3.579, 9.297], [0.909, 9.164, 10.437], [5.62, 6.753, 7.633], [9.351, 6.058, 8.696], [1.551, 5.688, 10.243], [9.28, 5.093, 9.978], [4.083, 9.208, 6.155], [4.161, 5.197, 10.387], [0.184, 8.027, 14.855], [9.804, 0.37, 7.389], [9.618, 7.446, 9.473], [4.896, 7.964, 5.431], [0.142, 5.61, 7.791], [4.504, 1.344, 8.154], [8.404, 2.923, 12.969], [9.604, 7.485, 16.036], [0.369, 1.413, 8.094], [4.37, 0.25, 5.731], [4.543, 5.121, 11.969], [9.456, 5.36, 5.435], [0.803, 9.358, 15.477], [3.315, 7.041, 8.736], [2.204, 9.401, 11.395], [6.376, 0.099, 11.942], [8.207, 6.273, 7.582], [3.06, 4.377, 6.49], [7.349, 2.369, 7.179], [6.346, 7.448, 18.248], [9.897, 5.18, 23.513], [6.4, 7.986, 23.568], [8.092, 10.06, 19.383], [1.15, 9.138, 23.137], [9.899, 10.429, 23.514], [8.148, 3.887, 23.142], [8.061, 8.654, 17.734], [1.149, 7.668, 21.747], [1.147, 5.143, 21.555], [2.897, 5.18, 23.509], [6.951, 2.066, 15.628], [8.202, 3.316, 17.929], [2.899, 1.304, 22.039], [8.09, 9.786, 15.108], [8.151, 9.136, 23.142], [6.396, 2.737, 23.569], [6.398, 1.3, 22.044], [1.148, 3.888, 23.137], [8.146, 2.416, 21.755], [3.042, 4.28, 15.868], [2.899, 6.554, 22.039], [8.184, 4.773, 19.476], [4.657, 10.393, 21.556], [6.402, 8.988, 19.677], [2.9, 7.99, 23.564], [4.654, 5.144, 21.557], [4.649, 3.887, 23.139], [2.987, 3.713, 19.57], [2.951, 6.257, 19.912], [1.152, 10.071, 19.426], [8.149, 7.667, 21.753], [7.34, 7.591, 14.066], [9.883, 8.31, 13.504], [8.148, 5.14, 21.559], [2.865, 7.516, 18.346], [9.924, 7.418, 18.194], [2.952, 2.275, 18.141], [4.651, 7.668, 21.751], [9.896, 1.301, 22.042], [2.892, 9.001, 19.781], [4.781, 3.521, 17.607], [9.832, 8.973, 19.587], [6.377, 3.678, 19.608], [8.148, 10.391, 21.559], [6.4, 2.242, 18.094], [6.398, 5.178, 23.516], [4.639, 1.011, 17.931], [4.598, 6.03, 17.822], [1.183, 6.159, 17.948], [1.147, 10.393, 21.555], [9.924, 2.282, 18.146], [9.902, 7.989, 23.565], [4.647, 10.119, 19.424], [4.652, 9.138, 23.14], [1.146, 2.416, 21.748], [1.15, 4.821, 19.43], [6.289, 6.228, 19.908], [6.431, 1.038, 19.836], [9.979, 6.242, 19.914], [6.4, 6.551, 22.043], [4.649, 2.418, 21.749], [9.898, 6.552, 22.041], [6.399, 10.428, 23.518], [2.9, 10.43, 23.507], [9.93, 3.727, 19.703], [2.897, 2.74, 23.563], [8.173, 6.181, 18.121], [4.702, 4.821, 19.478], [2.858, 1.065, 19.833], [9.899, 2.739, 23.566], [9.908, 0.996, 19.721], [5.991, 1.299, 12.944], [6.504, 7.197, 16.268], [1.42, 0.78, 17.722], [8.181, 0.833, 15.924], [7.933, 8.153, 15.867], [0.901, 0.465, 16.009], [6.592, 2.995, 13.813], [3.106, 8.052, 11.644], [7.875, 0.757, 17.726], [6.032, 4.707, 15.05], [8.29, 8.955, 13.425], [1.139, 3.306, 17.923], [4.286, 6.509, 15.165], [9.859, 1.362, 16.217], [4.582, 8.6, 17.983], [4.649, 4.897, 16.31], [2.025, 1.242, 14.956], [2.659, 5.59, 14.47], [1.192, 8.609, 17.996], [1.237, 6.824, 14.676], [6.007, 6.554, 14.627]]}, "structure_after_r2SCAN": {"cell_angstrom": [10.5, 10.5, 29.0], "elements": "Si Si Si O O O O O Si O O O O O O O O O Si O Si O O O Si O O O O O Si O Si O O Si Si O Si Si Si O O O Si O O O Si O O Si O Si Si O O O O O O O O Si O O O Si Si O Si Si Hf O O Hf Hf O Hf O O O O O O Hf O Hf O Hf Hf O O Hf Hf O O O O Hf O O Hf O O O O Hf Hf Hf O Hf O O O O O Hf O O O O O Hf O Hf Hf O Hf O O O Hf O Hf O O O O O Hf O O O O O O Al Al Al Sn O O O Al O O O O Al O Sn O O Al", "tags": "101000110010010110110100101010110101100011110110011011010001100101011000122122212221121222221212122211121121112211112121112121221111222221211121111111111111111111111", "positions_angstrom": [[4.762, 7.873, 11.547], [5.356, 6.507, 6.05], [5.576, 1.526, 9.364], [4.18, 5.397, 5.889], [1.628, 4.806, 5.817], [1.114, 8.47, 7.984], [4.606, 2.22, 10.477], [5.997, 3.987, 12.115], [8.049, 5.33, 6.262], [6.78, 2.412, 8.715], [0.581, 1.78, 13.184], [6.089, 2.103, 6.198], [2.906, 4.525, 8.113], [3.19, 1.669, 12.593], [0.042, 10.028, 6.185], [0.228, 4.006, 11.908], [5.141, 6.427, 12.32], [6.75, 5.894, 5.457], [2.988, 5.57, 9.336], [7.911, 9.593, 11.781], [1.043, 8.726, 6.392], [5.383, 7.87, 10.046], [2.514, 9.02, 5.832], [9.442, 9.755, 8.518], [0.551, 2.021, 9.577], [4.476, 9.098, 7.736], [3.404, 10.283, 10.696], [7.927, 3.803, 6.77], [1.78, 9.995, 12.704], [8.487, 1.21, 6.967], [0.346, 4.653, 10.425], [1.978, 1.739, 10.234], [0.017, 8.71, 9.142], [3.311, 4.446, 12.361], [3.513, 2.834, 6.176], [1.969, 0.966, 13.388], [10.017, 2.542, 12.225], [0.571, 7.324, 5.731], [4.574, 1.642, 6.549], [4.758, 7.742, 8.57], [3.33, 1.389, 10.997], [9.933, 1.769, 10.761], [6.192, 0.222, 10.105], [5.44, 9.13, 12.27], [0.358, 5.767, 6.17], [0.604, 3.573, 9.273], [0.923, 9.14, 10.419], [5.62, 6.753, 7.633], [9.351, 6.058, 8.696], [1.633, 5.647, 10.26], [9.325, 5.117, 10.007], [4.083, 9.208, 6.155], [4.332, 5.145, 10.171], [0.201, 7.478, 14.351], [9.804, 0.37, 7.389], [9.611, 7.451, 9.463], [4.896, 7.964, 5.431], [0.142, 5.61, 7.791], [4.504, 1.344, 8.154], [8.637, 2.715, 13.01], [9.624, 6.931, 15.52], [0.369, 1.413, 8.094], [4.37, 0.25, 5.731], [4.728, 4.86, 11.709], [9.456, 5.36, 5.435], [0.92, 8.741, 15.017], [3.315, 7.041, 8.736], [2.25, 9.299, 11.325], [6.476, -0.2, 11.674], [8.207, 6.273, 7.582], [3.06, 4.377, 6.49], [7.349, 2.369, 7.179], [6.372, 6.802, 17.775], [9.913, 4.456, 22.996], [6.416, 7.263, 23.051], [8.107, 9.395, 18.886], [1.166, 8.414, 22.62], [9.915, 9.706, 22.997], [8.164, 3.163, 22.625], [8.104, 8.013, 17.256], [1.165, 6.944, 21.23], [1.163, 4.42, 21.038], [2.914, 4.456, 22.991], [6.956, 1.541, 15.293], [8.244, 2.669, 17.436], [2.915, 0.58, 21.521], [8.098, 9.244, 14.649], [8.167, 8.413, 22.624], [6.412, 2.013, 23.052], [6.414, 0.577, 21.527], [1.164, 3.164, 22.619], [8.162, 1.692, 21.238], [3.036, 3.652, 15.38], [2.916, 5.83, 21.521], [8.2, 4.11, 18.938], [4.673, 9.669, 21.039], [6.425, 8.302, 19.188], [2.916, 7.266, 23.047], [4.67, 4.42, 21.04], [4.665, 3.164, 22.622], [3.01, 2.996, 19.002], [2.953, 5.538, 19.395], [1.161, 9.349, 18.961], [8.165, 6.943, 21.235], [7.407, 7.04, 13.62], [9.934, 7.876, 13.01], [8.164, 4.417, 21.041], [2.893, 6.846, 17.857], [9.942, 6.753, 17.683], [2.946, 1.579, 17.55], [4.667, 6.944, 21.233], [9.912, 0.578, 21.524], [2.906, 8.289, 19.304], [4.781, 2.867, 17.065], [9.845, 8.27, 19.097], [6.393, 2.986, 19.071], [8.164, 9.668, 21.042], [6.412, 1.59, 17.533], [6.414, 4.454, 22.998], [4.655, 0.345, 17.4], [4.643, 5.378, 17.363], [1.202, 5.478, 17.417], [1.163, 9.669, 21.037], [9.94, 1.607, 17.698], [9.918, 7.265, 23.048], [4.657, 9.461, 18.909], [4.668, 8.414, 22.622], [1.162, 1.693, 21.23], [1.181, 4.127, 18.891], [6.331, 5.52, 19.401], [6.437, 0.34, 19.316], [9.982, 5.544, 19.378], [6.416, 5.827, 21.525], [4.665, 1.694, 21.232], [9.914, 5.829, 21.523], [6.415, 9.704, 23.0], [2.916, 9.706, 22.99], [9.956, 3.043, 19.212], [2.913, 2.016, 23.045], [8.172, 5.525, 17.567], [4.72, 4.11, 18.97], [2.894, 0.355, 19.302], [9.915, 2.015, 23.049], [9.888, 0.301, 19.27], [6.226, 1.074, 12.614], [6.433, 6.783, 15.778], [1.314, 0.103, 17.344], [8.199, 0.282, 15.455], [7.944, 7.604, 15.393], [0.904, -0.187, 15.633], [6.737, 2.715, 13.55], [3.127, 7.937, 11.589], [7.927, 0.116, 17.242], [6.09, 4.258, 14.74], [8.308, 8.433, 12.973], [1.14, 2.636, 17.398], [4.221, 5.924, 14.805], [9.886, 0.736, 15.719], [4.588, 7.945, 17.509], [4.628, 4.307, 15.857], [2.208, 0.789, 14.976], [2.61, 5.013, 14.065], [1.216, 7.925, 17.501], [1.181, 6.239, 14.045], [5.944, 6.125, 14.172]]}, "run_times": ["melt and quench of 2 cells with the learned potential PET-MAD, 64 runs (165 atoms): 2,051 to 6,573 s each on 4 vCPUs (AMD EPYC, Intel Xeon).", "r²SCAN relaxation, 127 runs (165 atoms): 98 to 1,062 s each on 16 vCPUs (AMD EPYC, Intel Xeon).", "HSE06 single point, 3 runs (165 atoms): 389 to 684 s each on 16 vCPUs (AMD EPYC)."]}